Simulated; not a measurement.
{"title": "A matched pair for the selective deposition of Mo: MoCl₅, with aniline as the inhibitor, on Mo(110) and on Ta₂O₅", "precursor": "MoCl₅ [molybdenum pentachloride]", "inhibitor": "aniline", "co-reactant": "H₂ [hydrogen]", "series": ["Selective deposition: MoCl₅ [molybdenum pentachloride], after each inhibitor, on two surfaces. The first is bare Mo(110), and the second is amorphous Ta₂O₅ with 4.7 OH per nm²", "Selective deposition: MoCl₅ [molybdenum pentachloride], after aniline, on two surfaces. The first is bare Mo(110), and the second is each member in turn"], "method": "Plane-wave PAW DFT, on periodic slabs. Learned potentials quenched any glass and proposed the poses and paths, and r²SCAN+rVV10 refined the lowest, so it gives the structures, bond lengths and charges. The other functionals' energies are single points on those structures, with hybrids only where the slab has a gap. A lower pose or path may exist, and only a few sorts of first reaction were searched. On a layer those were up to three sorts at what is left of the surface, and one attack on the inhibitor.", "known_errors": "Such calculations failed our test of whether they predict a measured selectivity. A kinetic rule, which we fixed beforehand, turned their energies into a call of growth on one surface, on the other, or with no selectivity. It was right for 22 of 50 published cases (44%), where always saying “no selectivity” is right for 25. Of the 25 selective cases it got 6 and had 3 backwards, and it called 9 of the other 25 selective. Where all the functionals agreed it was right for 19 of 38. On 24 further cases it got 11, as does that same guess. This tests the slabs, the energies and that rule together, and says nothing of any one energy's accuracy. The simpler comparisons of rates that are given here weren't tested themselves, and neither they nor the methods' agreement should be read as a forecast of whether or where a film grows. Each surface is one small, ideal patch, which is taken to stay as it is. A rate is that of the most reactive site that was found, however scarce, so a face with few such sites can seem as reactive as one with many. Steps, grain boundaries, dirt, later reactions, the precursor's decomposition in the gas and the growth of nuclei are left out, so a ratio of first steps' rates isn't a film's selectivity. This method's transition states missed our check against measurements: r²SCAN+rVV10 put 18 of 19, mostly of small molecules on silicon and metals, lower against the gas than experiments do, and was off by 0.38 eV on average (76% of their mean size, or 3.7 decades in a rate at 250 °C), and rev-vdW-DF2 by 0.30 eV (59%). A second check judged r²SCAN+rVV10's mean errors by pass marks that we fixed beforehand. Its measurements are mostly of small molecules, and its desorptions mostly of weakly bound ones, near 200 K. The 55 free-energy barriers to desorption from metals were 22% off, mostly too high, which passes, but is no better than guessing one value for all (rev-vdW-DF2 was 30% off, mostly too low, and misses). Without Au and Ag r²SCAN+rVV10's error is 32%, which would miss. The 31 on bare oxides and graphite were 18% off, which passes (rev-vdW-DF2 was 29% off, and misses). The 20 prefactors of desorption were 1.5 decades off, mostly too high, which only just passes, but is no better than guessing one value for all. The 16 free-energy barriers to a first reaction on metals were 26% off, mostly too low, which misses (rev-vdW-DF2 was 26% off, mostly too low, and misses). The 14 free-energy barriers to a layer's decomposition on metals were 51% off, mostly too high, which misses, and is no better than guessing one value for all (rev-vdW-DF2 was 50% off, and misses). The worst was four times too high, in a perfect layer that left its fragments no free site, and 3 more layers gave no value. The 10 chances that a precursor reacts at a collision were 4.2 decades off, too high in 8, which misses, and is no better than guessing one value for all (rev-vdW-DF2 was 4.0 decades off, too high in 8, and misses). About half of those references are our estimates from the dose that saturates a face, whereas the calculation is for its best site. The 12 chances that H₂ or CH₄ reacts at a collision with a metal were 1.6 decades off, too high in 12, which passes (rev-vdW-DF2 was 1.0 decades off, too high in 10, and passes). The 43 full layers' densities were 27% off, which misses. On metals the outcome was right for 42 of 43 molecules that react on heating, and 18 of 27 that leave whole, which misses. Another 5 of its slowest cases hadn't ended. No rate was checked for a precursor of Mo, Ru or Hf, on a native oxide, or for any precursor on a layer. The Ta₂O₅ slab isn't in its lowest form. The values here count from the slab as it was prepared, unless they say otherwise.", "definitions": "Energies are electronic ones, in eV, with no zero-point term. A binding energy, a top and a reaction energy count from the surface and the molecule apart, and are negative where they lie lower. A reaction's top is its highest saddle, or what stands in for one, and its products may lie higher still. Its barrier is that top above the whole molecule's bound state, as it's given. No barrier was searched between that state and the gas or a path's start, so the desorption barrier is taken as the binding's size. A reaction's values are those of the site where its path was followed, and its product may lie lower at another. A table of the fastest reaction's rates takes each method's own fastest at each temperature. But on a layer each reaction's way in from the gas was followed too, and gives the top where it's the harder step. A layer's loss counts from the intact layer, with any co-reactant apart. It's that of one of the better-held molecules, so a weaker one may go sooner, and the last ones later. A method that has no value for it is given r²SCAN+rVV10's in the fates. Those and the uptakes are a freshly dosed layer's, before any co-reactant. A star marks what is bound to the surface, and ·H a molecule or ligand that has taken up a hydrogen.", "rates": {"about": "Rates are by transition-state theory, from each named method's energies on r²SCAN+rVV10's structures, with a value for each temperature. The spread is the range of the methods' logarithms. rev-vdW-DF2 and optB88-vdW are close kin, so their agreement shows little. Gases are ideal, with their translation, rigid rotation, symmetry number and spin. Calculated vibrations are r²SCAN+rVV10's harmonic ones, of the whole molecule and of the surface's light atoms that it engages. A small imaginary one counts as real, and any under 50 cm⁻¹ is raised to that. Vibrations from the clean face are r²SCAN+rVV10's harmonic ones for the same sort of state without the inhibitor, so they leave out any entropy that crowding takes. Estimated vibrations come from a rule of ours, which turns a gas's rigid motions into soft vibrations and is fitted to calculated ones, so their prefactors are only typical ones. On 919 calculated states, most of them outside that fit, it misses the free energy's thermal part by 12% on average (about 13-fold in a rate at 280 °C), and by far more with bulky ligands, so it's shifted to match a like calculated state where there is one. Every site is taken to cover 0.2 nm², to match the calculated one, to ignore its neighbours and to trap each molecule that strikes it while it's empty. Desorption follows from that by detailed balance. “At once” marks a constant over kT/h, about 10¹³ s⁻¹, where this theory fails and no spread is given. A reaction's rate is how fast an unreacted site is converted for good, if that were its only reaction. A product can fall back until its by-product leaves, or until a further step uses it up, which is assumed to take a second. Only the time that a site spends unreacted is counted, so a rate can exceed that step's. A reaction with no barrier, whose product lies below the bound molecule, is taken straight from the gas, with no wait as that molecule, so its rate is an upper limit. A layer's group that leaves as a molecule counts as lost only once it's in the gas. An H atom that splits off an arriving molecule on a metal is assumed not to return. The rate includes the wait for a molecule, so it can't exceed the collisions, and methods that all reach that limit may still differ on the barrier. Tunnelling, other conformers and a weakly bound molecule's free gliding are left out, so the spread isn't the whole error. These are single steps on an ideal face, and not rates of growth.", "celsius": [250, 400, 550], "pressures_Pa": {"precursor": 10, "inhibitor": 100, "co-reactant": 100}}, "surfaces": {"Mo(110)": {"is": "bare Mo(110)", "work_function_eV": {"r²SCAN+rVV10": 4.74}}, "Ta₂O₅": {"is": "amorphous Ta₂O₅ with 4.7 OH per nm²", "note": "This is one patch of 1.3 nm² of one glass, whose sites differ from each other and from other patches'.", "slab's_band_edges_from_the_vacuum_eV": {"r²SCAN+rVV10": {"highest_filled": -6.63, "lowest_empty": -2.87}, "HSE06-D3(BJ)": {"highest_filled": -7.41, "lowest_empty": -2.54}}}}, "precursor_on_the_clean_surfaces": {"Mo(110)": {"doubts": ["Some of these results are doubtful; see the notes after them."], "whole_molecule": {"held_by": "4 bonds between its Mo and the face's Mo and 8 bonds between its Cl and the face's Mo", "shortest_distances_Å": {"its Mo to the face's Mo": 2.58, "its Cl to the face's Mo": 2.41}, "its_most_stretched_bond": "Mo–Cl, by 16%", "bader_charge_of_the_bound_molecule_e": -1.8, "binding_energy_eV": {"r²SCAN+rVV10": -6.78, "rev-vdW-DF2": -6.31, "optB88-vdW": -6.23, "spread": "0.55 eV (8%)"}, "vibrations": "calculated"}, "fastest_reaction_by_r²SCAN+rVV10_at_400_C": {"equation": "MoCl₅ → MoCl₄* + Cl*", "doubts": ["Some of these results are doubtful; see the notes after them."], "sort": "scission of its Mo–Cl bond", "bader_charge_of_the_gas's_atoms_at_its_end_e": -2.19, "reaction_energy_eV": {"r²SCAN+rVV10": -7.56, "rev-vdW-DF2": -6.98, "optB88-vdW": -6.85, "spread": "0.71 eV (9%)"}, "vibrations": "calculated", "notes_on_the_results": {"doubts": ["No barrier was found on the path to its product, so its rate is an upper limit."]}}, "notes_on_the_results": {"doubts": ["The search for poses also met a reacted state (MoCl₅ → MoCl₃* + Cl* + Cl*) at about -7.7 eV in r²SCAN+rVV10, below the bound molecule and every product on the surface that is given. No path to it is given, so the molecule may be held more firmly than these values and rates suggest."]}}}, "inhibitor_on_the_clean_surfaces": {"Mo(110)": {"whole_molecule": {"held_by": "10 bonds between its C and the face's Mo and 1 bond between its N and the face's Mo", "shortest_distances_Å": {"its C to the face's Mo": 2.2, "its N to the face's Mo": 2.3}, "its_most_stretched_bond": "C–C, by 5%", "bader_charge_of_the_bound_molecule_e": -0.97, "binding_energy_eV": {"r²SCAN+rVV10": -3.47, "rev-vdW-DF2": -3.16, "optB88-vdW": -2.94, "spread": "0.53 eV (15%)"}, "vibrations": "calculated", "desorption": {"log10_prefactor_per_second_at_400_C": 18.8, "log10_rate_constant_per_second": {"r²SCAN+rVV10": [-14.3, -6.9, -2.2], "rev-vdW-DF2": [-11.3, -4.6, -0.3], "optB88-vdW": [-9.2, -2.9, 1.0], "spread": [5.1, 4.0, 3.2]}}}, "fastest_reaction_by_r²SCAN+rVV10_at_400_C": {"equation": "aniline → NHPh* + H*, by N–H scission", "doubts": ["Some of these results are doubtful; see the notes after them."], "sort": "scission of its N–H bond", "lengths_at_its_top_Å": {"N–H, parting": 1.4}, "bader_charge_of_the_gas's_atoms_at_its_end_e": -1.69, "reaction_energy_eV": {"r²SCAN+rVV10": -3.72, "rev-vdW-DF2": -3.34, "optB88-vdW": -3.16, "spread": "0.56 eV (15%)"}, "vibrations": "calculated", "log10_prefactor_per_second_at_400_C": 13.5, "notes_on_the_results": {"doubts": ["By r²SCAN+rVV10 at 400 °C its H could return within a second, so its rate holds only if that H is carried off.", "Its reaction energy is that of a lower form of the product, to which no way was calculated."]}}, "other_reactions": [{"equation": "aniline → C₆H₆N* + H*, by C–H scission", "r²SCAN+rVV10": {"reaction_energy_eV": -3.48}}]}, "Ta₂O₅": {"cell": "1.27 nm², 102 atoms before the gas, 1×1 k-points and 540 eV", "whole_molecule": {"held_by": "1 bond between its N and the face's Ta and 1 hydrogen bond between its H and the face's O", "shortest_distances_Å": {"its N to the face's Ta": 2.4, "its H to the face's O": 2.25}, "its_most_stretched_bond": "N–C, by 3%", "bader_charge_of_the_bound_molecule_e": 0.12, "binding_energy_eV": {"r²SCAN+rVV10": -1.49, "rev-vdW-DF2": -1.35, "optB88-vdW": -1.59, "HSE06-D3(BJ)": -1.62, "ωB97M-V": -1.59, "spread": "0.27 eV (18%)"}, "vibrations": "calculated", "desorption": {"log10_prefactor_per_second_at_400_C": 17.8, "log10_rate_constant_per_second": {"r²SCAN+rVV10": [5.0, 7.9, 9.7], "rev-vdW-DF2": [6.3, 8.9, 10.5], "optB88-vdW": [4.0, 7.1, 9.1], "HSE06-D3(BJ)": [3.7, 6.9, 8.8], "ωB97M-V": [4.0, 7.1, 9.0], "spread": [2.6, 2.0, 1.7]}}}, "fastest_reaction_by_r²SCAN+rVV10_at_400_C": {"equation": "OH* + aniline → NHPh* + H₂O", "sort": "condensation of its N–H with the face's O–H group", "lengths_at_its_top_Å": {"N–H, parting": 1.4, "H–O, forming": 1.13, "Ta–N, forming": 2.2}, "desorption_barrier_of_the_by_product_eV": {"r²SCAN+rVV10": 0.76, "rev-vdW-DF2": 0.64, "optB88-vdW": 0.7, "HSE06-D3(BJ)": 0.61, "ωB97M-V": 0.68, "spread": "0.15 eV (20%)"}, "vibrations": "calculated", "log10_prefactor_per_second_at_400_C": 12.7}, "other_reactions": [{"equation": "aniline → NHPh* + H*, by N–H scission", "r²SCAN+rVV10": {"reaction_energy_eV": -0.54}, "notes_on_the_results": {"doubts": ["At 400 °C its product mostly falls back."]}}]}}, "inhibitor_layers": {"Mo(110)": {"form": "a layer of C₆H₆N from aniline, held by N–Mo and C–Mo bonds (aniline → C₆H₆N* + ½ H₂)", "molecules_in_the_cell": 4, "molecules_per_nm2": 2.6, "height_Å": 2.8, "bonds_to_the_face": {"N–Mo": {"for_each_molecule": 2.2, "mean_Å": 2.29}, "C–Mo": {"for_each_molecule": 9.5, "mean_Å": 2.43}}, "share_of_the_face_hidden_from_above": 0.93, "widest_opening_from_above_Å": 1.1, "widest_opening_with_one_missing_Å": 4.7, "energy_of_adding_the_first_eV": {"r²SCAN+rVV10": -3.3, "rev-vdW-DF2": -3.06, "optB88-vdW": -2.84, "spread": "0.46 eV (14%)"}, "loss_by_H₂": {"equation": "C₆H₆N* + H₂ → aniline + H*", "doubts": ["Some of these results are doubtful; see the notes after them."], "note": "In r²SCAN+rVV10 its top is crossed far faster than this, and the rate is set by the escape of what leaves.", "reaction_energy_with_the_by_product_adsorbed_eV": {"r²SCAN+rVV10": -0.27, "rev-vdW-DF2": -0.11, "optB88-vdW": -0.04, "spread": "0.23 eV (85%)"}, "reaction_energy_with_the_by_product_in_the_gas_eV": {"r²SCAN+rVV10": 2.42, "rev-vdW-DF2": 2.2, "optB88-vdW": 2.02, "spread": "0.40 eV (17%)"}, "the_same_with_the_product_settled_to_a_lower_form_which_the_rates_do_not_use_eV": {"r²SCAN+rVV10": 2.03, "rev-vdW-DF2": 1.83, "optB88-vdW": 1.66, "spread": "0.37 eV (18%)"}, "vibrations": "calculated", "notes_on_the_results": {"doubts": ["A stretch of its way has no located saddle, and a higher one may lie there.", "One of its bonds parts where no saddle was located, so its saddle is that of another stage.", "The layer is crowded, in that its weakest molecule gains 0.5 eV less than a lone one in r²SCAN+rVV10. Any one molecule's loss can relieve that, so a fast loss may only thin the layer."]}}}, "Ta₂O₅": {"form": "a layer of C₆H₆N from aniline, held by N–Ta bonds, in place of some of the face's OH (aniline + OH* → C₆H₆N* + H₂O)", "molecules_in_the_cell": 5, "molecules_per_nm2": 3.9, "height_Å": 3.8, "bonds_to_the_face": {"N–Ta": {"for_each_molecule": 1.2, "mean_Å": 2.1}}, "hydrogen_bonds": {"its N–H to the face's O": {"for_each_molecule": 0.2, "mean_Å": 2.3}}, "share_of_the_face_hidden_from_above": 0.93, "widest_opening_from_above_Å": 1.3, "widest_opening_with_one_missing_Å": 3.0, "face's_protons_left_in_the_cell": {"O–H": 1}, "energy_of_adding_the_first_eV": {"r²SCAN+rVV10": 0.07, "rev-vdW-DF2": 0.13, "optB88-vdW": -0.04, "HSE06-D3(BJ)": -0.17, "ωB97M-V": -0.01, "spread": "0.30 eV"}, "loss_by_H₂": {"equation": "C₆H₆N* + H₂ → aniline + H*", "doubts": ["Some of these results are doubtful; see the notes after them."], "vibrations": "calculated", "notes_on_the_results": {"doubts": ["The layer is crowded, in that its weakest molecule gains 0.3 eV less than a lone one in r²SCAN+rVV10. Any one molecule's loss can relieve that, so a fast loss may only thin the layer."]}}, "notes_on_the_results": {"doubts": ["At 200 °C, with the inhibitor at 100 Pa and what it gives off at 0.1 Pa, this layer's free energy is about 0.3 eV a cell above that of a layer of 3 molecules, by r²SCAN+rVV10 and a lone molecule's thermal terms. So it would fill only with more of the inhibitor, or less of that gas."]}}}, "precursor_on_a_full_layer": {"Mo(110)": {"cell": "1.54 nm², with 140 atoms in the slab and its layer, 2×2 k-points and a cutoff of 510 eV", "doubts": ["Some of these results are doubtful; see the notes after them."], "whole_molecule": {"held_by": "the charge that it has traded with the surface, with hydrogen bonding of its Cl to an inhibitor's H", "shortest_distances_Å": {"its Cl to an inhibitor's H": 2.27}, "height_of_its_Mo_above_the_undisturbed_layer's_highest_heavy_atom_Å": 3.3, "bader_charge_of_the_bound_molecule_e": -0.88, "binding_energy_eV": {"r²SCAN+rVV10": -2.32, "rev-vdW-DF2": -1.84, "optB88-vdW": -2.09, "spread": "0.48 eV (21%)"}, "vibrations": "estimated", "desorption": {"log10_prefactor_per_second_at_400_C": 16.8, "log10_rate_constant_per_second": {"r²SCAN+rVV10": [-4.1, 0.6, 3.5], "rev-vdW-DF2": [0.5, 4.1, 6.4], "optB88-vdW": [-2.0, 4.9]}}}, "fastest_reaction_by_r²SCAN+rVV10_at_400_C": {"equation": "[C₆H₅N]H* + MoCl₅ → [C₆H₅N]MoCl₄* + HCl, where the inhibitor's group is in square brackets", "sort": "an attack at the inhibitor's own N–H", "lengths_at_its_top_Å": {"N–H, parting": 1.53, "H–Cl, forming": 1.43, "Mo–N, forming": 1.88}, "reaction_energy_with_the_by_product_in_the_gas_eV": {"r²SCAN+rVV10": -0.73, "rev-vdW-DF2": -0.54, "optB88-vdW": -0.74, "spread": "0.20 eV (27%)"}, "desorption_barrier_of_the_by_product_eV": {"r²SCAN+rVV10": 0.6, "rev-vdW-DF2": 0.57, "optB88-vdW": 0.63, "spread": "0.06 eV (10%)"}, "vibrations": "estimated", "log10_prefactor_per_second_at_400_C": 12.0}, "note_on_the_rates": "They take the molecule to wait as the bound ion, whose coverage isn't known. An empty site's rate, which is an upper limit, has a log10 of 2.3 at 400 °C in r²SCAN+rVV10.", "notes_on_the_results": {"doubts": ["The bound precursor is partly or wholly an ion, with no bond to the face or the layer. Such ions repel, so this binding holds only for about one to a cell, and doesn't show that they would fill the sites. No hybrid checked that transfer of charge, which semilocal functionals tend to overstate."]}}, "Ta₂O₅": {"cell": "1.27 nm², with 157 atoms in the slab and its layer, 1×1 k-points and a cutoff of 540 eV", "doubts": ["Some of these results are doubtful; see the notes after them."], "not_searched": ["The layer leaves no site for exchange of its Cl with the face's O–H."], "whole_molecule": {"held_by": "the charge that it has traded with the surface, with hydrogen bonding of its Cl to an inhibitor's H", "shortest_distances_Å": {"its Cl to an inhibitor's H": 2.57}, "height_of_its_Mo_above_the_undisturbed_layer's_highest_heavy_atom_Å": -0.5, "bader_charge_of_the_bound_molecule_e": -0.61, "binding_energy_eV": {"r²SCAN+rVV10": -0.93, "rev-vdW-DF2": -0.69, "optB88-vdW": -0.96, "HSE06-D3(BJ)": -1.01, "spread": "0.32 eV (34%)"}, "vibrations": "estimated", "desorption": {"log10_prefactor_per_second_at_400_C": 16.4, "log10_rate_constant_per_second": {"r²SCAN+rVV10": [8.8, 10.5, 11.6], "rev-vdW-DF2": [11.1, 12.3, 13.0], "optB88-vdW": [8.4, 10.2, 11.3], "HSE06-D3(BJ)": [8.0, 9.9, 11.1], "spread": [3.1, 2.4, 1.9]}}}, "notes_on_the_results": {"doubts": ["The bound precursor is partly or wholly an ion, with no bond to the face or the layer. Such ions repel, so this binding holds only for about one to a cell, and doesn't show that they would fill the sites.", "D3's coefficients for Mo switch near these structures, by a step of about 0.11 eV for each such atom, so HSE06-D3(BJ)'s values are less sure."]}}}, "precursor_on_a_layer_with_one_molecule_missing": {"Mo(110)": {"cell": "1.54 nm², with 127 atoms in the slab and its layer, 2×2 k-points and a cutoff of 510 eV", "not_searched": ["No further reaction was searched, since in the learned potential the precursor reacts freely with the face itself."], "whole_molecule": {"held_by": "bonding of its Mo to the face's Mo and bonding of its Cl to the face's Mo", "shortest_distances_Å": {"its Cl to the face's Mo": 2.48, "its Mo to the face's Mo": 2.53}, "height_of_its_Mo_above_the_undisturbed_layer's_highest_heavy_atom_Å": -0.2, "bader_charge_of_the_bound_molecule_e": -2.05, "binding_energy_eV": {"r²SCAN+rVV10": -6.45, "rev-vdW-DF2": -5.9, "optB88-vdW": -5.85, "spread": "0.60 eV (9%)"}, "vibrations": "estimated", "desorption": {"log10_prefactor_per_second_at_400_C": 18.1, "log10_rate_constant_per_second": {"r²SCAN+rVV10": [-42.8, -29.2, -20.6], "rev-vdW-DF2": [-37.5, -25.1, -17.2], "optB88-vdW": [-37.0, -24.7, -16.9], "spread": [5.8, 4.5, 3.7]}}}, "fastest_reaction_by_r²SCAN+rVV10_at_400_C": {"equation": "MoCl₅ → MoCl₄* + Cl*", "doubts": ["Some of these results are doubtful; see the notes after them."], "sort": "scission of its Mo–Cl bond", "reaction_energy_eV": {"r²SCAN+rVV10": -6.49, "rev-vdW-DF2": -5.87, "optB88-vdW": -5.77, "spread": "0.72 eV (11%)"}, "vibrations": "from the clean face and estimated", "notes_on_the_results": {"doubts": ["No barrier was found on the path to its product, so its rate is an upper limit.", "That nothing hinders its way from the gas is the learned potential's finding alone."]}}}, "Ta₂O₅": {"cell": "1.27 nm², with 146 atoms in the slab and its layer, 1×1 k-points and a cutoff of 540 eV", "doubts": ["Some of these results are doubtful; see the notes after them."], "whole_molecule": {"held_by": "the charge that it has traded with the surface, with hydrogen bonding of its Cl to the face's H", "shortest_distances_Å": {"its Cl to the face's H": 1.96}, "height_of_its_Mo_above_the_undisturbed_layer's_highest_heavy_atom_Å": 1.1, "bader_charge_of_the_bound_molecule_e": -0.67, "binding_energy_eV": {"r²SCAN+rVV10": -1.09, "rev-vdW-DF2": -0.83, "optB88-vdW": -1.1, "HSE06-D3(BJ)": -1.3, "spread": "0.47 eV (43%)"}, "vibrations": "estimated", "desorption": {"log10_prefactor_per_second_at_400_C": 16.5, "log10_rate_constant_per_second": {"r²SCAN+rVV10": [7.4, 9.5, 10.7], "rev-vdW-DF2": [9.9, 11.4, 12.3], "optB88-vdW": [7.3, 9.4, 10.7], "HSE06-D3(BJ)": [5.4, 7.9, 9.5], "spread": [4.5, 3.5, 2.8]}}}, "other_reactions": [{"equation": "MoCl₅ → MoCl₄* + Cl*", "doubts": ["Some of these results are doubtful; see the notes after them."], "r²SCAN+rVV10": {"reaction_energy_eV": -0.84}, "notes_on_the_results": {"doubts": ["At 400 °C its product mostly falls back.", "Its saddle wasn't followed down to the reactants and the products.", "Its product is a neutral MoHOCl₄ with no bond to the face or the layer, which could desorb. That wasn't calculated, so its rate isn't that of anything's staying, and leaves out any escape before that product falls back."]}}, {"equation": "O–H* + MoCl₅ → O–MoCl₄* + HCl"}], "notes_on_the_results": {"doubts": ["The bound precursor is partly or wholly an ion, with no bond to the face or the layer. Such ions repel, so this binding holds only for about one to a cell, and doesn't show that they would fill the sites."]}}}, "comparison": {"about": "These are calculated steps on ideal slabs, and no forecast of whether or where a film grows, even where the methods agree. A rule that we built on such steps called 22 of 50 published cases of selective deposition rightly (44%), where always saying “no selectivity” gets 25. What follows comes from the same states as the rates above. The precursor's uptake is how often an empty site gains it for at least a second. Where the bound molecule stays that long, every collision is assumed to count, less any that a calculated saddle before that state turns back. Otherwise it's the collisions times the chance of its likeliest reaction that leaves its central atom there. It has a range where a product can fall back or carry that atom off, or where the whole molecule, if it ignored its neighbours, would fill most sites but leaves within a second, as the further step that uses that state up takes a second or no time. Where r²SCAN+rVV10 has a by-product leave within that second, its calculated exit is the further step, and gives no range. By our own criterion the inhibitor stays where a lone molecule takes the layer's form within 100 s at 100 Pa, and then can't return to the gas within a second. A form that loses an H to a metal, or an acidic one to a bare metallic nitride's N or a metal's adsorbed O (whose hop to the metal is assumed), stays instead unless it's over 0.2 eV uphill in free energy, with that H adsorbed or gone as H₂ at 0.1 Pa, and always where we lack the H's energy. The layer is then taken to be complete, unless heat removes one of its molecules, or takes one over the top of a scission on a metal (other than a β hydrogen's), within a second, which may only thin it, and the precursor then has no rate. Nor has it where a form that wouldn't last crosses such a top, or loses one of two fragments other than H, sooner than it returns to the gas. Otherwise, where no form stays the surface is taken to be clean, though a few molecules may still break there, and where only another form does, whose layer wasn't calculated, the precursor has no rate. A layer is full by our own cut-off on what a further molecule gains, and a missing molecule's site is as it was before the inhibitor came. Further bonds, cross-links and reactions of a molecule's leftover ligands are left out, and only a few sorts of loss were searched. A form that has given off a by-product is assumed not to return, though on a hydroxylated oxide it might, by taking a neighbouring OH's proton.", "the_inhibitor's_fate": {"Mo(110)": {"note": "These leave out its decomposition, which has no calculated rate.", "r²SCAN+rVV10": ["stays unless it decomposes", "stays unless it decomposes", "stays unless it decomposes"], "rev-vdW-DF2": ["stays unless it decomposes", "stays unless it decomposes", "stays unless it decomposes"], "optB88-vdW": ["stays unless it decomposes", "stays unless it decomposes", "stays unless it decomposes"]}, "Ta₂O₅": {"note": "These leave out its decomposition, which has no calculated rate.", "r²SCAN+rVV10": ["stays but may not fill its layer", "stays", "stays"], "rev-vdW-DF2": ["stays but may not fill its layer", "stays", "stays"], "optB88-vdW": ["stays", "stays", "stays"], "HSE06-D3(BJ)": ["stays", "stays", "stays"], "ωB97M-V": ["stays", "stays", "stays"]}}, "log10_of_the_precursor's_uptake_on_Mo(110)_over_that_on_Ta₂O₅": {"without the inhibitor": {"r²SCAN+rVV10": [0.0, 0.0, 0.0], "rev-vdW-DF2": [0.0, 0.0, 0.0], "optB88-vdW": [0.0, 0.0, 0.0], "spread": [0.0, 0.0, 0.0]}}, "at_400_C": {"the inhibitor": "By r²SCAN+rVV10, on Mo(110) the inhibitor stays unless it decomposes, and on Ta₂O₅ it stays. On Mo(110) no rate is given for the layer's loss by heat. On Ta₂O₅ no rate is given for the layer's loss by heat. The film's own surface is like Mo(110), so in this model further doses of the inhibitor would fare on the film as they do there.", "without the inhibitor": "By r²SCAN+rVV10, on Mo(110) the precursor binds by 6.8 eV and stays, and is assumed to be taken up at every collision, which is an upper limit, as any barrier on its way in is left out. On Ta₂O₅ the precursor binds by 2.5 eV and stays, and is assumed to be taken up at every collision, which is an upper limit, as any barrier on its way in is left out. Its calculated uptake is within tenfold on the two by all 3 methods. It's over 1 s⁻¹ on both by all 3 methods."}}, "run_times": {"about": "Measured hours of all the calculations that this pair draws on, most of which other records share. A card is a GPU.", "programs": ["dft", "dft", "PET-MAD-S 1.6.0", "simple-dftd3 1.7"], "r²SCAN+rVV10": {"core_hours": 1477.41, "card_hours": 1.06}, "rev-vdW-DF2": {"core_hours": 123.63}, "optB88-vdW": {"core_hours": 144.61}, "HSE06-D3(BJ)": {"core_hours": 53.81, "card_hours": 0.21}, "ωB97M-V": {"core_hours": 27.23, "card_hours": 0.32}, "searches, and other runs": {"core_hours": 410.0, "card_hours": 0.36}}}